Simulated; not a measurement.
{"formula": "NaLa2OsO6", "space_group": "P2_1/c", "property": "band gap and magnetic moments under pressure", "method": {"name": "r²SCAN, from cells of slightly less and more volume with the shape and atoms relaxed, at 0 K", "program": "dft", "known_error": "In our tests of r²SCAN on nine mostly stiff crystals without moments, the gap's dE/d ln V was on average 1.0 eV from the measured one and its dE/dP 7 meV per GPa, though a soft crystal's error per GPa can be many times that, and those tests say nothing of a magnet's slopes."}, "notes": ["The slopes leave out spin–orbit coupling, which can change them.", "The remaining notes are on the crystal's structure and ground state.", "With spin–orbit coupling a gap in r²SCAN is usually too narrow, so it needn't be nearer the real one than the gap without.", "The magnetic orders were compared without spin–orbit coupling, which is strong on Os, and can change which is lowest.", "r²SCAN can choose the wrong magnetic order, or give one to a crystal that really has none."], "caution": "The crystal's structure or ground state is in some doubt; see the notes after the results.", "values": {"gap_slope_with_pressure_meV_per_GPa": -13.6, "gap_slope_with_log_volume_eV": 1.57, "least_direct_gap_slope_with_log_volume_eV": 1.62, "log_moment_slope_with_log_volume": 0.09, "hydrostatic_bulk_modulus_GPa": 116}, "structure": {"cell": {"a": 5.619, "b": 5.951, "c": 9.771, "beta": 124.52}, "sites": [["Na", "2a", 0, 0, 0], ["La", "4e", 0.2311, 0.0641, 0.7476], ["Os", "2d", 0.5, 0, 0.5], ["O", "4e", 0.1638, 0.176, 0.4511], ["O", "4e", 0.269, 0.7215, 0.4383], ["O", "4e", 0.3765, 0.0425, 0.269]], "relaxed_in": "r²SCAN", "starting_structure": "a measured one from the Crystallography Open Database"}, "ground_state": {"method": "r²SCAN", "program": "dft", "energy_above_hull_meV_per_atom": 0, "band_gap_eV": 1.36, "band_gap_with_spin_orbit_eV": 1.22, "magnetic_order": "antiferromagnetic"}, "notes_on_the_results": {"notes": ["With 2% less and more volume (steps of 0.02 in ln V), and the shape and atoms relaxed, in the same magnetic order, the pressure changes by +2.43 and −2.20 GPa, which is a bulk modulus of 116 GPa. Each 1% of volume changes a by 0.29%, b by 0.38% and c by 0.31%, and the angles too.", "The r²SCAN gap changes by −33 meV when squeezed and by +30 meV when stretched, so dE/d ln V is 1.57 eV and dE/dP is −13.6 meV per GPa.", "The least direct gap changes by −33 meV when squeezed and by +32 meV when stretched, so its dE/d ln V is 1.62 eV and its dE/dP is −14.0 meV per GPa.", "The integral of the spin density's size, which is 0.30 μB per atom, changes by −0.19% when squeezed and by +0.18% when stretched, so d ln m/d ln V is 0.09.", "The remaining notes are on the crystal's structure and ground state.", "The ground state's band edges weren't searched for again with spin–orbit coupling, so its gap with that may be too wide.", "Without a U, the gap in r²SCAN of a compound with moments on an open d shell can be several times too narrow."]}, "run_times": {"this_property": ["r²SCAN relaxation in a fixed cell, 11 runs (40 atoms, 80 k-points, spin-polarised): from 75 s (3 steps) to 2.2 min (5 steps) on 16 vCPUs (AMD EPYC), summing to 18 min.", "r²SCAN single point with band energies, 3 runs (40 atoms, 80 k-points, bands at 55 k-points, spin-polarised): 72 to 79 s each on 16 vCPUs (AMD EPYC), summing to 3.7 min.", "Together these used 5.8 vCPU-hours."]}}